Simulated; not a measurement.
{"formula": "MgZn3Se4", "space_group": "I-42m", "property": "point defect", "of": {"defect": "interstitial Zn"}, "method": {"name": "HSE06 supercell at one k-point, with the atoms held where r²SCAN left them after a search in PBEsol, and corrected for its size", "program": "VASP 6.6.1, with our DFT code for the band gap and the permittivities, and pydefect 0.10.1 for the correction", "known_error": "This sort of defect wasn't checked systematically, but donors' levels deeper than 0.1 eV were 0.3 eV from measured ones on average, and anion vacancies' 0.5 eV."}, "notes": ["Charges from +2 to 0 were calculated, in a supercell of 48 atoms whose images lie 10.7 Å apart. There, at one mean-value k-point, away from Γ, VASP relaxed seven defect structures with PBEsol, and then, with r²SCAN, the best at each charge that the defect held. A relaxation stops, often at its first step in the second functional, once it is predicted to gain under 4 meV more in the first or 8 meV in the second, and that gain is counted. One that runs out of steps may have up to 50 meV left. The size correction (after Kumagai and Oba) uses a static permittivity of 8.7.", "Each charge's spin was chosen in PBEsol, at a k-point that splits degenerate levels, so a higher one may be the true one. Only its likeliest places were calculated, so a lower one may have been missed. Only the nearest neighbours are listed, so longer bonds may be left out.", "The remaining notes are on the crystal's structure and ground state.", "The gap in r²SCAN is typically 20 to 30% too narrow, by our tests."], "caution": "Some of these results are doubtful; see the notes after them.", "values": {"host_band_gap_eV": 2.68, "stable_charges": [2, 1, 0], "further_charges_may_be_stable": true, "transition_levels": [{"charges": "+2/+1", "above_valence_band_eV": 2.26, "below_conduction_band_eV": 0.42}, {"charges": "+1/0", "above_valence_band_eV": 2.35, "below_conduction_band_eV": 0.32}]}, "structure": {"cell": {"a": 5.739, "c": 11.464}, "sites": [["Mg", "2a", 0, 0, 0], ["Zn", "2b", 0, 0, 0.5], ["Zn", "4d", 0, 0.5, 0.25], ["Se", "8i", 0.2422, 0.2422, 0.3718]], "relaxed_in": "r²SCAN", "starting_structure": "a calculated one from the Alexandria database"}, "ground_state": {"method": "r²SCAN", "program": "our DFT code", "energy_above_hull_meV_per_atom": 11, "magnetic_order": "none"}, "notes_on_the_results": {"notes": ["VASP then ran HSE06 on three of the defect's structures and on the perfect cell, with the atoms held. Those are the states that were stable in r²SCAN or might become so, and the hybrid hasn't tested any other charge. The valence-band top is the perfect cell's highest level, moved by r²SCAN's step from its k-point to the true top, and the gap of 2.7 eV is HSE06's by our DFT code.", "As the Fermi level rises through the gap, the defect's charge goes from +2 to +1, then 0. (+2/+1) lies 2.26 eV above the valence-band top and 0.42 eV below the conduction-band bottom. (+1/0) lies 2.35 eV above the valence-band top and 0.32 eV below the conduction-band bottom. No negative state was found to be stable in the gap.", "Counting from the valence-band top, the study from r²SCAN's energies, in the same gap, has (+2/+1) at 2.15 eV; (+1/0) at 2.25 eV.", "At a charge of +2, it has 4 Se at 2.47 Å and 1 Zn at 2.99 Å. At a charge of +1, with one unpaired electron and 35% of the atoms' spin on one Zn, it has 4 Se at 2.58 Å, 4 Zn at 2.91 to 2.96 Å and 2 Mg at 2.97 Å. At a charge of 0, it has 4 Se at 2.70 to 2.75 Å, 4 Zn at 2.79 to 2.89 Å and 2 Mg at 2.86 Å.", "No run was made at a negative charge, since the search stops where PBEsol shows no level of the defect's own for more electrons, so such a state isn't ruled out.", "The charge +1 is stable by only 0.05 eV, which is within this method's error, so it may not be stable at all. HSE06 often makes so wide a gap too narrow, by a few tenths of an eV or, in the widest, by over 2 eV, so levels may lie further from one edge or both than is given, and one just inside the true gap may be missed."]}, "run_times": {"this_property": ["Our DFT code, r²SCAN single point (8 atoms, 75 k-points): 8 s on 4 vCPUs (Intel Xeon 6975P-C).", "Our DFT code, HSE06 single point with band energies (8 atoms, 75 k-points, bands at 1 k-point): 45 s on 16 vCPUs (Intel Xeon).", "Our DFT code, r²SCAN single point with band energies (8 atoms, 5×5×5 k-mesh, bands at 4 k-points): 6 s on 4 vCPUs (Intel Xeon 6975P-C).", "Our DFT code, r²SCAN DFPT Γ-point phonons, permittivity and Born charges with their ground state (8 atoms, 75 k-points, further k-points of its own for the field's response): 2.3 min on 4 vCPUs (Intel Xeon Platinum 8488C).", "pydefect, finite-size charge corrections, 9 runs: 2 s each on 4 vCPUs, summing to 18 s.", "Its runs, timed or not, include those on the perfect crystal, and the semilocal search for the defect's structures."]}}